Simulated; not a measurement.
{"formula": "CsKGeSe2S", "space_group": "C2/m", "property": "band gap", "method": {"name": "HSE06, without phonons or spin–orbit coupling, but for the values that name the coupling", "program": "dft", "known_error": "In our tests on 150 semiconductors to which it gave 1 to 4 eV, HSE06 missed the measured gap by 0.3 eV on average, and was up to about 1 eV too narrow in ionic ones."}, "notes": ["In our tests on 16 gaps under 4 eV, HSE06 with the coupling was 0.2 eV narrower than measured on average, and it can be 1 eV narrower in an ionic crystal.", "Coordinates of k are in the reciprocal axes of the conventional cell."], "structure": {"cell": {"a": 13.988, "b": 7.047, "c": 10.175, "beta": 128.3}, "sites": [["Cs", "4i", 0.2077, 0, 0.8279], ["K", "4i", 0.4171, 0, 0.6437], ["Ge", "4i", 0.1211, 0, 0.1871], ["Se", "4i", 0.1164, 0, 0.4081], ["Se", "4i", 0.311, 0, 0.2542], ["S", "4g", 0, 0.2389, 0]], "relaxed_in": "r²SCAN+rVV10", "starting_structure": "a calculated one from the Open Quantum Materials Database"}, "values": {"band_gap_eV": 2.81, "gap_type": "indirect", "valence_top_at": "zone-boundary point k = (0, 0, 0.5)", "conduction_bottom_at": "zone-boundary point k = (1, 0, −0.5)", "least_direct_gap_eV": 2.9, "least_direct_gap_at": "zone-boundary point k = (1, 0, −0.5)", "band_gap_with_spin_orbit_eV": 2.76}, "ground_state": {"method": "r²SCAN+rVV10", "program": "dft", "energy_above_hull_meV_per_atom": 5, "band_gap_eV": 2.15, "magnetic_order": "none"}, "notes_on_the_results": {"notes": ["The gap with spin–orbit coupling is HSE06's, less the 0.05 eV that the coupling takes from the gap in r²SCAN on this structure."]}, "run_times": {"this_property": ["HSE06 single point with band energies (12 atoms, 30 k-points, bands at 4 k-points): 30 s on 16 vCPUs (Intel Xeon).", "r²SCAN single point, 2 runs (12 atoms): 16 s (30 k-points) and 35 s (108 k-points) on 4 vCPUs (Intel Xeon).", "r²SCAN single point with band energies (12 atoms, 30 k-points, bands at 62 k-points): 15 s on 16 vCPUs (Intel Xeon).", "r²SCAN single point with band energies (12 atoms, 30 k-points, bands at 10 k-points): 13 s on 4 vCPUs (Intel Xeon).", "r²SCAN+SOC single point with band energies (12 atoms, 30 k-points, with a search for the band edges over many further k-points): 26 s on 16 vCPUs (Intel Xeon).", "Together these used 23 vCPU-minutes.", "Of these, the runs added for a study of the band edges with spin–orbit coupling (methods run: r²SCAN, r²SCAN+SOC) used 15 vCPU-minutes.", "A calculation may also rest on runs that weren't added for it."]}}